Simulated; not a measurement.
{"fragment": "CH3C(O)O", "formula": "C2H3O2", "face": "Rh(111)", "about": "Part of a network of reactions for the thermal atomic layer deposition of Rh on itself. The slab was cut from the crystal at rev-vdW-DF2's lattice (a = 3.811 Å), and is 6.6 Å thick, with its lowest 50% of atoms held. In rev-vdW-DF2's tests of this slab with Cl, CO and an adatom, a finer k-mesh than the energies' moved an energy of adsorption by up to 0.01 eV (0.6%), a wider cell (where the site was the same) by 0.04 eV (2.1%), and more held layers by 0.06 eV (3.0%), where the percentages are of those energies' mean size. The clean slab has no moment in rev-vdW-DF2, but r²SCAN+rVV10 has a magnetic state that is 3 meV an atom lower, which isn't used.", "method": "Plane-wave PAW DFT. rev-vdW-DF2 made the structures and vibrations, from starts that learned potentials proposed, and r²SCAN+rVV10, optB88-vdW and RPBE are single points on those structures. optB88-vdW is close kin to rev-vdW-DF2, so their agreement shows little, and RPBE has no dispersion, so it binds large fragments too weakly. A star marks what is adsorbed. Each fragment is alone in its cell on a clean face, where a film that grows is crowded and rough. Energies are electronic, with no zero-point energy unless they say so. The slab is Rh64, with its lowest 32 atoms held, in a cell of 1.01 nm² by 25 Å, with a dipole correction. Its k-mesh is 2×2 shifted for structures and 3×3 shifted for energies, which are extrapolated from a Gaussian smearing of 0.2 eV. Each energy had a search for lower electronic states. rev-vdW-DF2's also tested for a magnet, and the other methods have spin only where it found one. Free molecules and solids were relaxed in rev-vdW-DF2 too, in cells and meshes of their own, and each method has one cutoff for them and the slab. Atoms count as bonded within 1.22 times the sum of their covalent radii plus 0.1 Å, and hollows of different stacking aren't told apart. Wavenumbers are with the slab held still, so by the reduced mass the stretch of a bond to one of its atoms is too low, by up to about half where that atom is much the lighter.", "search": "The learned potential PET-MAD relaxed 56 starts, which were made by docking it at random sites. It then tried 32 changes to the lowest. Another learned potential relaxed 96 more starts. DFT relaxed 2 of the proposed structures.", "known_errors": ["Against 9 binding energies of H, O and small molecules on Ru, Rh and Ir, derived from measurements, the mean absolute error was 0.33 eV (29% of the mean size) in rev-vdW-DF2, 0.49 (43%) in r²SCAN+rVV10, 0.33 (29%) in optB88-vdW and 0.29 (25%) in RPBE. In rev-vdW-DF2, all of them were too strong. RPBE's error is mostly that of NH₃ and two alkanes, which it binds too weakly or not at all. In rev-vdW-DF2, 7 differences between them of over 0.2 eV (0.61 on average) were 25% off, and 100% had the right sign. So rev-vdW-DF2 missed our pass mark (0.2 eV and 25%, with differences under 50% off and 85% right in sign). Trends between faces are barely tested. No measured case had a halogen, a precursor or a large ligand, or was on Mo or a compound.", "A random 75 early fragments were searched again, about three times as hard and from another seed. In rev-vdW-DF2 that found a state over 0.1 eV lower (3% of a mean formation energy) in 6 of them, by at most 0.8 eV. The larger ones among them had had about 50 to 65 starts on PET-MAD, where later ones have 112."], "formation_energy_eV": {"reaction": "2 CH4(g) + 2 H2O(g) → CH3C(O)O* + 4.5 H2(g)", "rev-vdW-DF2": 1.42, "r²SCAN+rVV10": 1.49, "optB88-vdW": 1.26, "RPBE": 2.5, "range": "1.24 eV, 74% of their mean size (0.23 eV without RPBE)", "signs": "agree"}, "in_rev-vdW-DF2": {"bonded": "O to 1 Rh (×2)", "bonds_to_the_slab_Å": {"O6–Rh(s)": [2.08], "O7–Rh(s)": [2.08]}, "own_bonds_Å": {"C1–H2": 1.09, "C1–H3": 1.1, "C1–H4": 1.1, "C1–C5": 1.51, "C5–O6": 1.27, "C5–O7": 1.27}, "bader_charge_e": -0.49, "bader_charges_e": {"C1": 0.03, "H2": 0.04, "H3": 0.04, "H4": 0.04, "C5": 1.53, "O6": -1.09, "O7": -1.09}, "work_function_eV": {"clean": 5.43, "with_it": 4.83}, "d_band_centre_of_the_bonded_atoms_when_clean_eV": -1.77, "largest_move_of_a_slab_atom_Å": 0.07, "wavenumbers_cm-1": "41 62 97 108 136 219 274 534 579 655 924 1004 1019 1335 1364 1401 1428 1463 2962 3033 3072", "structure_Å": "C1 0.00 0.00 4.22; H2 0.82 -0.61 4.62; H3 -0.96 -0.45 4.51; H4 0.03 1.02 4.62; C5 0.06 0.03 2.71; O6 0.65 -0.94 2.14; O7 -0.49 1.02 2.13; Rh(s) 0.76 -1.14 0.07; Rh(s) -0.59 1.21 0.07"}, "run_times": ["a search for a fragment's poses with the learned potential PET-MAD (71 atoms): 296 s on 16 vCPUs (AMD EPYC).", "relaxations with a learned potential, and not DFT (71 atoms): 13 s on one shared H100.", "rev-vdW-DF2 relaxation of a slab, 3 runs (64 to 71 atoms): 27 to 101 s each on 16 vCPUs (AMD EPYC).", "rev-vdW-DF2 single point on a slab, with a search for lower electronic states, 3 runs (64 to 71 atoms): 18 to 300 s each on 16 vCPUs (AMD EPYC).", "r²SCAN+rVV10 single point on a slab, with a search for lower electronic states, 2 runs (64 to 71 atoms): 101 to 271 s each on 16 vCPUs (AMD EPYC, Intel Xeon).", "optB88-vdW single point on a slab, with a search for lower electronic states, 2 runs (64 to 71 atoms): 40 to 50 s each on 16 vCPUs (AMD EPYC).", "RPBE single point on a slab, with a search for lower electronic states, 2 runs (64 to 71 atoms): 29 to 40 s each on 16 vCPUs (AMD EPYC).", "rev-vdW-DF2 force constants of an adsorbate by finite differences in the DFT code, 2 runs (71 atoms): 236 to 359 s each on 16 vCPUs (AMD EPYC)."]}